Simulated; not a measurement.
{"formula": "MgPd6As2", "space_group": "C2/m", "property": "Bader charges", "method": {"name": "r²SCAN, with Bader's analysis of the density", "program": "our DFT code", "known_error": "In our tests on over 100 crystals, our DFT code's and VASP's mean charges of an element differed by 0.01 e in the median, and by about 0.3 e at most, in perchlorates, where our DFT code's match a calculation with all the electrons."}, "notes": ["Sites are numbered by element in the order of the structure's list, and are given only where an element's atoms differ by 0.05 e or more.", "A Bader charge is not an oxidation state: in a salt it's usually smaller, and in an alloy it also counts how the atoms share the space.", "Our own script averages the atoms' charges, and gives any maximum of the density on a bond between two like atoms of a non-metal or metalloid to those atoms.", "Electrons between the atoms, as in an electride, count as an atom's unless the density has a maximum there."], "values": {"mean_charges_e": {"Mg": 1.62, "Pd": -0.29, "As": 0.05}, "charges_of_unlike_sites_e": {"Pd1": -0.26, "Pd2": -0.19, "Pd3": -0.42}, "mean_basin_volumes_Å3": {"Mg": 5.2, "Pd": 17.1, "As": 15.3}}, "structure": {"cell": {"a": 13.278, "b": 4.352, "c": 5.146, "beta": 111.58}, "sites": [["Mg", "2a", 0, 0, 0], ["Pd", "4i", 0.1188, 0, 0.5547], ["Pd", "4i", 0.224, 0, 0.1602], ["Pd", "4i", 0.4444, 0, 0.2016], ["As", "4i", 0.3537, 0, 0.6783]], "relaxed_in": "r²SCAN", "starting_structure": "a calculated one from the Alexandria database"}, "ground_state": {"method": "r²SCAN", "program": "our DFT code", "energy_above_hull_meV_per_atom": 110, "magnetic_order": "none"}, "run_times": {"this_property": ["Our DFT code, r²SCAN single point with Bader charges (9 atoms, 720 k-points): 8 s on 16 vCPUs (AMD EPYC)."]}}